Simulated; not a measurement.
{"formula": "PbSe", "space_group": "Fm-3m", "property": "relaxed structure and ground state", "method": {"name": "r²SCAN", "program": "ABINIT 10.8.3", "in_general": "The crystal is relaxed with density functional theory in ABINIT, a plane-wave PAW code, using r²SCAN, a meta-GGA functional, with spin. DFT starts from a learned potential's guess (PET-MAD or PET-OMat) where that lies near the starting structure, and from the starting structure too where the guess goes far. A few collinear magnetic orders are tried wherever a moment survives, and the relaxation keeps the starting symmetry unless such an order lowers it. All this is at 0 K, for perfectly ordered crystals, without zero-point energy, spin–orbit coupling, a Hubbard U or long-range dispersion forces. ABINIT's PAW files are the JTH set, which was made with PBE.", "caveats": ["Spin–orbit coupling, which is left out, may narrow or close this gap. In our tests on 186 insulators with lead, pooled over methods from PBE and r²SCAN to hybrids and G₀W₀, it took 0.3 eV off the gap in the median, and up to 1.4."]}, "structure": {"cell": {"a": 6.177}, "sites": [["Pb", "4a", 0, 0, 0], ["Se", "4b", 0.5, 0.5, 0.5]], "relaxed_in": "r²SCAN", "starting_structure": "a measured one from the Crystallography Open Database", "before_relaxation": {"space_group": "Fm-3m", "cell": {"a": 6.121}, "sites": [["Pb", "4a", 0, 0, 0], ["Se", "4b", 0.5, 0.5, 0.5]]}}, "values": {"volume_Å3_per_atom": 29.47, "density_g_per_cm3": 8.06, "formation_energy_eV_per_atom": -0.677, "band_gap_eV": 0.67, "least_direct_gap_eV": 0.67, "magnetic_order": "none"}, "measured": ["Measured at 298 K: a = 6.121 Å (Noda et al., Acta Crystallographica C, 1987; COD 9011360). The relaxed volume is 2.8% larger."], "notes_on_the_results": {"notes": ["Relaxed PbSe: space group Fm-3m, 2 atoms in the primitive cell, 29.47 Å³ per atom, 8.06 g/cm³", "Neighbours: Pb has 6 Se at 3.09 Å [PbSe₆ octahedron]. Se has 6 Pb at 3.09 Å.", "Formation energy: −0.677 eV per atom, from fcc Pb (space group Fm-3m) and trigonal Se (space group P3_121).", "Magnetism: no moments survive from a start with parallel spins.", "Band gap (r²SCAN): 0.67 eV, direct, at L. Spin–orbit coupling, which is left out, may narrow or close this gap. In our tests on 186 insulators with lead, pooled over methods from PBE and r²SCAN to hybrids and G₀W₀, it took 0.3 eV off the gap in the median, and up to 1.4."]}, "run_times": {"this_calculation": ["ABINIT, r²SCAN single point, 2 runs (2 atoms): 33 s (7×7×7 k-mesh) and 45 s (5×5×5 k-mesh, spin-polarised, light settings) on 16 vCPUs (AMD EPYC).", "The learned potential PET-OMat, finite-difference Hessian to precondition DFT's relaxation (2 atoms): 9 s on 4 vCPUs (AMD EPYC).", "ABINIT, r²SCAN relaxation (2 atoms, 5×5×5 k-mesh, 3 steps): 73 s on 16 vCPUs (AMD EPYC).", "ABINIT, r²SCAN single point with band energies (2 atoms, 6×6×6 k-mesh, bands at 49 k-points): 55 s on 16 vCPUs (AMD EPYC).", "Together these used 56 vCPU-minutes."]}}